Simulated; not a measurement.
{"formula": "Zr3N2S", "space_group": "P6_3/mmc", "property": "plasma frequency and Fermi velocity", "method": {"name": "r²SCAN", "program": "The DFT code and BoltzTraP2 26.3.1", "known_error": "In our tests on 28 metals, its plasma frequencies missed the measured ones by 13% in the median and were mostly too high, most of all in the magnets Fe and FeSn, at 1.7 and 2.6 times the measured."}, "notes": ["BoltzTraP2 interpolated the bands from 320 irreducible k-points. The sums over the Fermi surface are at 300 K, without spin–orbit coupling. The plasma frequency is Drude's, unscreened. All electrons are taken to have one mean free path λ, which isn't calculated. Correlations that make electrons heavier are left out."], "values": {"plasma_frequency_eV": 3.22, "rms_fermi_velocity_1e5_m_per_s": 4.67, "resistivity_times_mean_free_path_1e-16_ohm_m2": 24.3, "lowest_plasma_frequency_eV": 3.09, "highest_plasma_frequency_eV": 3.47, "resistivity_times_mean_free_path_along_best_axis_1e-16_ohm_m2": 23.8, "resistivity_times_mean_free_path_along_worst_axis_1e-16_ohm_m2": 24.6}, "structure": {"cell": {"a": 3.292, "c": 17.681}, "sites": [["Zr", "2a", 0, 0, 0], ["Zr", "4f", "1/3", "2/3", 0.1472], ["N", "4f", "1/3", "2/3", 0.5719], ["S", "2b", 0, 0, 0.25]], "relaxed_in": "r²SCAN", "starting_structure": "a calculated one from the Open Quantum Materials Database"}, "ground_state": {"method": "r²SCAN", "program": "dft", "energy_above_hull_meV_per_atom": 77, "magnetic_order": "none"}, "notes_on_the_results": {"notes": ["The plasma frequency is 3.09 eV in the ab plane and 3.47 along c, with a root mean square of 3.22. On their own k-mesh, these sums have 0.25 states per eV and atom at the Fermi level.", "The resistivity times λ is 24.6 × 10⁻¹⁶ Ω m² in the ab plane and 23.8 along c, with a harmonic mean of 24.3."]}, "run_times": {"this_property": ["r²SCAN single point with band energies (12 atoms, 432 k-points, bands at 48 k-points): 13 s on 4 vCPUs (AMD EPYC).", "r²SCAN single point with band energies, 4 runs (12 atoms, 432 k-points): from 8 s (bands at 132 k-points) to 14 s (bands at 320 k-points) on 16 vCPUs (AMD EPYC), summing to 48 s.", "BoltzTraP2, band interpolation and Boltzmann transport, 3 runs (12 atoms): from 5 s (7 bands, 48 irreducible k-points) to 9 s (8 bands, 320 irreducible k-points) on 4 vCPUs (AMD EPYC), summing to 20 s.", "Together these used 15 vCPU-minutes."]}}